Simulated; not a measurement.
{"formula": "PbS", "space_group": "Fm-3m", "property": "the optical frequencies, with the atoms that move in each", "method": {"name": "lattice dynamics at Γ, starting from the crystal as relaxed in PBE+D3", "program": "our DFT code", "run_in": "PBE+D3", "as_run": ["Our DFT code calculated the vibrations at Γ by perturbation theory in PBE+D3, for the relaxed crystal."], "in_general": "The harmonic frequencies at the zone centre of the primitive cell are calculated in the ground state's own method and magnetic order, for a metal or an insulator. They leave out the longitudinal shift, anharmonicity and the rest of the zone, so they can't show that a crystal is stable. Against 15 or more crystals' measurements, r²SCAN's and HSE06's highest frequency was typically 2 or 3% off, more if soft. Our DFT code gives the force constants, or VASP the forces on displaced atoms, from which our own scripts take them. The scripts impose the crystal's symmetry and the acoustic sum rule, and find the modes."}, "notes": ["Our DFT code calculated the vibrations at Γ by perturbation theory in PBE+D3, for the relaxed crystal."], "structure": {"cell": {"a": 5.933}, "sites": [["Pb", "4a", 0, 0, 0], ["S", "4b", 0.5, 0.5, 0.5]], "relaxed_in": "PBE+D3", "starting_structure": "a measured one from the Crystallography Open Database"}, "values": {"lowest_optical_vibration_at_Γ_in_cm⁻¹": 73, "highest_vibration_at_Γ_without_the_longitudinal_shift_in_cm⁻¹": 73}, "notes_on_the_results": {"notes": ["Optical vibrations at Γ in cm⁻¹: 73 (×3). Its kinetic energy is 87% S and 13% Pb. In a polar crystal these are the transverse frequencies.", "Each element's frequency in cm⁻¹, if one of its atoms moved in every primitive cell, all in step, with the other atoms held, as a root mean square over sites and directions: Pb 27 and S 68. The root mean square of all the frequencies at Γ, with the three acoustic ones as zero, is 52 cm⁻¹."]}, "run_times": {"this_calculation": ["Our DFT code, PBE+D3 DFPT Γ-point phonons with their ground state (2 atoms, 9×9×9 k-mesh): 10 s on 4 vCPUs (Intel Xeon)."]}}